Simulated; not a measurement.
{"title": "A matched pair for the selective deposition of Ru: Ru(EtCp)₂, with AcOH as the inhibitor, on TiN(100) and on Si₃N₄", "precursor": "Ru(EtCp)₂ [bis(ethylcyclopentadienyl)ruthenium]", "inhibitor": "AcOH [acetic acid]", "co-reactant": "H₂ [hydrogen]", "series": ["Selective deposition: each precursor, after AcOH [acetic acid], on two surfaces. The first is bare TiN(100), and the second is amorphous Si₃N₄ with 4.3 NH₂ and 4.3 NH per nm²", "Selective deposition: Ru(EtCp)₂ [bis(ethylcyclopentadienyl)ruthenium], after each inhibitor, on two surfaces. The first is bare TiN(100), and the second is amorphous Si₃N₄ with 4.3 NH₂ and 4.3 NH per nm²"], "method": "Plane-wave PAW DFT, on periodic slabs. Learned potentials quenched any glass and proposed the poses and paths, and r²SCAN+rVV10 refined the lowest, so it gives the structures, bond lengths and charges. The other functionals' energies are single points on those structures, with hybrids only where the slab has a gap. A lower pose or path may exist, and only a few sorts of first reaction were searched. On a layer those were up to three sorts at what is left of the surface, and one attack on the inhibitor.", "known_errors": "Such calculations failed our test of whether they predict a measured selectivity. A kinetic rule, which we fixed beforehand, turned their energies into a call of growth on one surface, on the other, or with no selectivity. It was right for 22 of 50 published cases (44%), where always saying “no selectivity” is right for 25. Of the 25 selective cases it got 6 and had 3 backwards, and it called 9 of the other 25 selective. Where all the functionals agreed it was right for 19 of 38. On 24 further cases it got 11, as does that same guess. This tests the slabs, the energies and that rule together, and says nothing of any one energy's accuracy. The simpler comparisons of rates that are given here weren't tested themselves, and neither they nor the methods' agreement should be read as a forecast of whether or where a film grows. Each surface is one small, ideal patch, which is taken to stay as it is. A rate is that of the most reactive site that was found, however scarce, so a face with few such sites can seem as reactive as one with many. Steps, grain boundaries, dirt, later reactions, the precursor's decomposition in the gas and the growth of nuclei are left out, so a ratio of first steps' rates isn't a film's selectivity. This method's transition states missed our check against measurements: r²SCAN+rVV10 put 18 of 19, mostly of small molecules on silicon and metals, lower against the gas than experiments do, and was off by 0.38 eV on average (76% of their mean size, or 3.7 decades in a rate at 250 °C), and rev-vdW-DF2 by 0.30 eV (59%). A second check judged r²SCAN+rVV10's mean errors by pass marks that we fixed beforehand. Its measurements are mostly of small molecules, and its desorptions mostly of weakly bound ones, near 200 K. The 55 free-energy barriers to desorption from metals were 22% off, mostly too high, which passes, but is no better than guessing one value for all (rev-vdW-DF2 was 30% off, mostly too low, and misses). Without Au and Ag r²SCAN+rVV10's error is 32%, which would miss. The 31 on bare oxides and graphite were 18% off, which passes (rev-vdW-DF2 was 29% off, and misses). The 20 prefactors of desorption were 1.5 decades off, mostly too high, which only just passes, but is no better than guessing one value for all. The 16 free-energy barriers to a first reaction on metals were 26% off, mostly too low, which misses (rev-vdW-DF2 was 26% off, mostly too low, and misses). The 14 free-energy barriers to a layer's decomposition on metals were 51% off, mostly too high, which misses, and is no better than guessing one value for all (rev-vdW-DF2 was 50% off, and misses). The worst was four times too high, in a perfect layer that left its fragments no free site, and 3 more layers gave no value. The 10 chances that a precursor reacts at a collision were 4.2 decades off, too high in 8, which misses, and is no better than guessing one value for all (rev-vdW-DF2 was 4.0 decades off, too high in 8, and misses). About half of those references are our estimates from the dose that saturates a face, whereas the calculation is for its best site. The 12 chances that H₂ or CH₄ reacts at a collision with a metal were 1.6 decades off, too high in 12, which passes (rev-vdW-DF2 was 1.0 decades off, too high in 10, and passes). The 43 full layers' densities were 27% off, which misses. On metals the outcome was right for 42 of 43 molecules that react on heating, and 18 of 27 that leave whole, which misses. Another 5 of its slowest cases hadn't ended. No rate was checked for a precursor of Mo, Ru or Hf, on a native oxide, or for any precursor on a layer. The Si₃N₄ slab isn't in its lowest form. The values here count from the slab as it was prepared, unless they say otherwise.", "definitions": "Energies are electronic ones, in eV, with no zero-point term. A binding energy, a top and a reaction energy count from the surface and the molecule apart, and are negative where they lie lower. A reaction's top is its highest saddle, or what stands in for one, and its products may lie higher still. Its barrier is that top above the whole molecule's bound state, as it's given. No barrier was searched between that state and the gas or a path's start, so the desorption barrier is taken as the binding's size. A reaction's values are those of the site where its path was followed, and its product may lie lower at another. A table of the fastest reaction's rates takes each method's own fastest at each temperature. But on a layer each reaction's way in from the gas was followed too, and gives the top where it's the harder step. A layer's loss counts from the intact layer, with any co-reactant apart. It's that of one of the better-held molecules, so a weaker one may go sooner, and the last ones later. A method that has no value for it is given r²SCAN+rVV10's in the fates. Those and the uptakes are a freshly dosed layer's, before any co-reactant. A star marks what is bound to the surface, and ·H a molecule or ligand that has taken up a hydrogen.", "rates": {"about": "Rates are by transition-state theory, from each named method's energies on r²SCAN+rVV10's structures, with a value for each temperature. The spread is the range of the methods' logarithms. rev-vdW-DF2 and optB88-vdW are close kin, so their agreement shows little. Gases are ideal, with their translation, rigid rotation, symmetry number and spin. Calculated vibrations are r²SCAN+rVV10's harmonic ones, of the whole molecule and of the surface's light atoms that it engages. A small imaginary one counts as real, and any under 50 cm⁻¹ is raised to that. Estimated vibrations come from a rule of ours, which turns a gas's rigid motions into soft vibrations and is fitted to calculated ones, so their prefactors are only typical ones. On 919 calculated states, most of them outside that fit, it misses the free energy's thermal part by 12% on average (about 13-fold in a rate at 280 °C), and by far more with bulky ligands, so it's shifted to match a like calculated state where there is one. For a bulky precursor that is bonded or reacting on an insulator's layer, that shift instead comes from fits of ours to how tightly its structure is held, made on about 4,000 calculated states. With each face left out in turn, they miss those states' thermal part by 5% on average (about threefold in a rate at 250 °C). They're less sure in the most crowded states, and at a top that is no saddle. On a conductor's layer the same fits are used, and are less sure, since they were made on insulators. They're corrected there by half of their mean miss on the clean face, for that precursor or else for others. Every site is taken to cover 0.2 nm², to match the calculated one, to ignore its neighbours and to trap each molecule that strikes it while it's empty. Desorption follows from that by detailed balance. “At once” marks a constant over kT/h, about 10¹³ s⁻¹, where this theory fails and no spread is given. A reaction's rate is how fast an unreacted site is converted for good, if that were its only reaction. A product can fall back until its by-product leaves, or until a further step uses it up, which is assumed to take a second. Only the time that a site spends unreacted is counted, so a rate can exceed that step's. A layer's group that leaves as a molecule counts as lost only once it's in the gas. An H atom that splits off an arriving molecule on a metal is assumed not to return. The rate includes the wait for a molecule, so it can't exceed the collisions, and methods that all reach that limit may still differ on the barrier. Tunnelling, other conformers and a weakly bound molecule's free gliding are left out, so the spread isn't the whole error. These are single steps on an ideal face, and not rates of growth.", "celsius": [150, 250, 350], "pressures_Pa": {"precursor": 10, "inhibitor": 100, "co-reactant": 100}}, "surfaces": {"TiN(100)": {"is": "bare TiN(100)", "work_function_eV": {"r²SCAN+rVV10": 2.79}}, "Si₃N₄": {"is": "amorphous Si₃N₄ with 4.3 NH₂ and 4.3 NH per nm²", "note": "This is one patch of 1.2 nm² of one glass, whose sites differ from each other and from other patches'. Its top has tetrahedra that share an edge, which may be unusually reactive.", "slab's_band_edges_from_the_vacuum_eV": {"r²SCAN+rVV10": {"highest_filled": -4.53, "lowest_empty": -0.76}, "HSE06-D3(BJ)": {"highest_filled": -5.15, "lowest_empty": -0.75}}}}, "precursor_on_the_clean_surfaces": {"TiN(100)": {"cell": "1.16 nm², 104 atoms before the gas, 3×3 k-points and 510 eV", "doubts": ["Some of these results are doubtful; see the notes after them."], "whole_molecule": {"held_by": "no bond or hydrogen bond, going by distances", "shortest_distances_Å": {"its C to the face's Ti": 2.78}, "bader_charge_of_the_bound_molecule_e": -0.08, "binding_energy_eV": {"r²SCAN+rVV10": -1.09, "rev-vdW-DF2": -0.86, "optB88-vdW": -1.1, "spread": "0.24 eV (22%)"}, "vibrations": "calculated", "desorption": {"log10_prefactor_per_second_at_250_C": 17.9, "log10_rate_constant_per_second": {"r²SCAN+rVV10": [5.9, 8.2, 9.8], "rev-vdW-DF2": [8.6, 10.4, 11.6], "optB88-vdW": [5.8, 8.2, 9.7], "spread": [2.8, 2.2, 1.9]}}}, "fastest_reaction_by_r²SCAN+rVV10_at_250_C": {"equation": "Ru(EtCp)₂ → C₁₄H₁₇Ru* + H*, by C–H scission, on the face's metal atoms", "doubts": ["Some of these results are doubtful; see the notes after them."], "sort": "scission of one of its C–H bonds on the face's metal atoms", "lengths_at_its_top_Å": {"C–H, parting": 2.07}, "bader_charge_of_the_gas's_atoms_at_its_end_e": -1.14, "reaction_energy_eV": {"r²SCAN+rVV10": -0.68, "rev-vdW-DF2": -0.2, "optB88-vdW": -0.58, "spread": "0.48 eV (71%)"}, "vibrations": "calculated", "log10_prefactor_per_second_at_250_C": 13.2, "notes_on_the_results": {"doubts": ["By r²SCAN+rVV10 at 250 °C its H could return within a second, so its rate holds only if that H is carried off.", "On its path the molecule comes near its periodic image, so the values include that contact.", "Its reaction energy is that of a lower form of the product, to which no way was calculated."]}}, "other_reactions": [{"equation": "Ru(EtCp)₂ → C₁₄H₁₇Ru* + H*, by C–H scission, with the H going to the face's N", "doubts": ["Some of these results are doubtful; see the notes after them."], "r²SCAN+rVV10": {"reaction_energy_eV": -0.38}, "notes_on_the_results": {"doubts": ["At 250 °C its product mostly falls back.", "On its path the molecule comes near its periodic image, so the values include that contact."]}}, {"equation": "Ru(EtCp)₂ → Ru(EtCp)* + EtCp*", "r²SCAN+rVV10": {"reaction_energy_eV": -1.98}}], "notes_on_the_results": {"doubts": ["The program warned of the electronic state or energy of the bound molecule (density in vacuum)."]}}, "Si₃N₄": {"cell": "1.16 nm², 105 atoms before the gas, 1×1 k-points and 510 eV", "doubts": ["Some of these results are doubtful; see the notes after them."], "whole_molecule": {"held_by": "no bond or hydrogen bond, going by distances", "shortest_distances_Å": {"its H to the face's Si": 2.65}, "bader_charge_of_the_bound_molecule_e": -0.01, "binding_energy_eV": {"r²SCAN+rVV10": -0.91, "rev-vdW-DF2": -0.8, "optB88-vdW": -1.08, "HSE06-D3(BJ)": -1.05, "ωB97M-V": -1.04, "spread": "0.28 eV (31%)"}, "vibrations": "calculated", "desorption": {"log10_prefactor_per_second_at_250_C": 17.6, "log10_rate_constant_per_second": {"r²SCAN+rVV10": [8.0, 9.8, 11.0], "rev-vdW-DF2": [9.3, 10.9, 12.0], "optB88-vdW": [6.0, 8.2, 9.7], "HSE06-D3(BJ)": [6.3, 8.5, 9.9], "ωB97M-V": [6.5, 8.6, 10.0], "spread": [3.3, 2.7, 2.3]}}}, "fastest_reaction_by_r²SCAN+rVV10_at_250_C": {"equation": "N–H* + Ru(EtCp)₂ → N–Ru(EtCp)* + EtCpH", "doubts": ["Some of these results are doubtful; see the notes after them."], "sort": "exchange of its EtCp with the face's N–H", "lengths_at_its_top_Å": {"N–H, parting": 1.43, "H–C, forming": 1.29, "Ru–N, forming": 2.11}, "reaction_energy_with_the_by_product_in_the_gas_eV": {"r²SCAN+rVV10": 1.74, "rev-vdW-DF2": 1.67, "optB88-vdW": 1.47, "HSE06-D3(BJ)": 1.69, "ωB97M-V": 1.82, "spread": "0.35 eV (20%)"}, "desorption_barrier_of_the_by_product_eV": {"r²SCAN+rVV10": 0.66, "rev-vdW-DF2": 0.56, "optB88-vdW": 0.74, "HSE06-D3(BJ)": 0.54, "ωB97M-V": 0.48, "spread": "0.26 eV (39%)"}, "vibrations": "calculated", "log10_prefactor_per_second_at_250_C": 12.3, "notes_on_the_results": {"doubts": ["A stretch of its way has no located saddle, and a higher one may lie there.", "A path with a saddle 0.18 eV lower was passed over, for its poorer product or its other stages."]}}, "notes_on_the_results": {"doubts": ["The bound molecule comes within 2.7 Å of its periodic image, so its energy includes that contact."]}}}, "inhibitor_on_the_clean_surfaces": {"TiN(100)": {"cell": "1.16 nm², 104 atoms before the gas, 3×3 k-points and 540 eV", "doubts": ["Some of these results are doubtful; see the notes after them."], "whole_molecule": {"held_by": "1 bond between its O and the face's Ti and 1 hydrogen bond between its H and the face's N", "shortest_distances_Å": {"its O to the face's Ti": 2.17, "its H to the face's N": 1.56}, "its_most_stretched_bond": "O–H, by 9%", "bader_charge_of_the_bound_molecule_e": -0.11, "binding_energy_eV": {"r²SCAN+rVV10": -1.21, "rev-vdW-DF2": -1.04, "optB88-vdW": -1.12, "spread": "0.17 eV (14%)"}, "vibrations": "calculated", "desorption": {"log10_prefactor_per_second_at_250_C": 17.2, "log10_rate_constant_per_second": {"r²SCAN+rVV10": [3.3, 5.9, 7.7], "rev-vdW-DF2": [5.2, 7.5, 9.1], "optB88-vdW": [4.4, 6.8, 8.5], "spread": [1.9, 1.6, 1.4]}}}, "fastest_reaction_by_r²SCAN+rVV10_at_250_C": {"equation": "AcOH → OAc* + H*, by O–H scission, with the H going to the face's N", "sort": "scission of its O–H bond at the face's N", "lengths_at_its_top_Å": {"O–H, parting": 1.17, "H–N, forming": 1.35}, "bader_charge_of_the_gas's_atoms_at_its_end_e": -0.4, "vibrations": "calculated"}, "notes_on_the_results": {"doubts": ["The program warned of the electronic state or energy of the bound molecule (density in vacuum)."]}}, "Si₃N₄": {"cell": "1.16 nm², 105 atoms before the gas, 1×1 k-points and 540 eV", "whole_molecule": {"held_by": "1 hydrogen bond between its H and the face's N and 2 hydrogen bonds between its O and the face's H", "shortest_distances_Å": {"its H to the face's N": 1.56, "its O to the face's H": 1.89}, "its_most_stretched_bond": "O–H, by 8%", "bader_charge_of_the_bound_molecule_e": -0.1, "binding_energy_eV": {"r²SCAN+rVV10": -1.02, "rev-vdW-DF2": -0.93, "optB88-vdW": -1.04, "HSE06-D3(BJ)": -1.05, "ωB97M-V": -0.95, "spread": "0.12 eV (12%)"}, "vibrations": "calculated", "desorption": {"log10_prefactor_per_second_at_250_C": 18.2, "log10_rate_constant_per_second": {"r²SCAN+rVV10": [6.9, 9.0, 10.5], "rev-vdW-DF2": [7.9, 9.9, 11.2], "optB88-vdW": [6.6, 8.9, 10.3], "HSE06-D3(BJ)": [6.5, 8.8, 10.3], "ωB97M-V": [7.8, 9.8, 11.1], "spread": [1.4, 1.1, 0.9]}}}, "fastest_reaction_by_r²SCAN+rVV10_at_250_C": {"equation": "NH₂* + AcOH → OAc* + NH₃", "doubts": ["Some of these results are doubtful; see the notes after them."], "sort": "condensation of its O–H with the face's N–H group", "lengths_at_its_top_Å": {"O–H, parting": 1.55, "H–N, forming": 1.07, "Si–O, forming": 2.17}, "reaction_energy_with_the_by_product_in_the_gas_eV": {"r²SCAN+rVV10": -0.68, "rev-vdW-DF2": -0.58, "optB88-vdW": -0.68, "HSE06-D3(BJ)": -0.63, "ωB97M-V": -0.69, "spread": "0.11 eV (16%)"}, "desorption_barrier_of_the_by_product_eV": {"r²SCAN+rVV10": 0.33, "rev-vdW-DF2": 0.28, "optB88-vdW": 0.34, "HSE06-D3(BJ)": 0.29, "ωB97M-V": 0.34, "spread": "0.06 eV (18%)"}, "vibrations": "calculated and estimated", "log10_prefactor_per_second_at_250_C": 13.3, "notes_on_the_results": {"doubts": ["Its top has no imaginary vibration among the atoms that were moved, so it's very flat, or needs more of the face to move."]}}, "other_reactions": [{"equation": "AcOH → OAc* + H*, by O–H scission, opening one of the face's Si–N bonds", "notes_on_the_results": {"doubts": ["At 250 °C its product mostly falls back."]}}]}}, "inhibitor_layers": {"TiN(100)": {"form": "a layer of C₂H₃O₂ from AcOH, held by O–Ti bonds (AcOH → C₂H₃O₂* + ½ H₂)", "molecules_in_the_cell": 10, "molecules_per_nm2": 5.6, "height_Å": 4.5, "bonds_to_the_face": {"O–Ti": {"for_each_molecule": 2.0, "mean_Å": 2.05}}, "share_of_the_face_hidden_from_above": 0.87, "widest_opening_from_above_Å": 1.7, "widest_opening_with_one_missing_Å": 4.1, "energy_of_adding_the_first_eV": {"r²SCAN+rVV10": -2.52, "rev-vdW-DF2": -2.22, "optB88-vdW": -2.38, "spread": "0.30 eV (12%)"}, "loss_by_heat": {"equation": "C₂H₃O₂* → C₂H₃O* + O*", "doubts": ["An acid's layer on a metal may also decompose by C–H scission, which wasn't searched, and so may go far sooner than this.", "Some of these results are doubtful; see the notes after them."], "reaction_energy_eV": {"r²SCAN+rVV10": 1.97, "rev-vdW-DF2": 2.08, "optB88-vdW": 1.93, "spread": "0.15 eV (8%)"}, "vibrations": "calculated and estimated", "log10_rate_of_crossing_its_top_per_molecule_per_second": {"r²SCAN+rVV10": [-13.0, -7.9, -4.5], "rev-vdW-DF2": [-13.8, -8.6, -5.1], "optB88-vdW": [-12.5, -7.6, -4.2], "spread": [1.3, 1.0, 0.9]}, "notes_on_the_results": {"doubts": ["By r²SCAN+rVV10 at 250 °C its product mostly falls back, so its rate of crossing is an upper limit on its decomposing by this path.", "In C₂H₃O₂* → C₂H₃O* + O* nothing was followed to the gas. Its products lie where the path ended, which may be far above their lowest places. So the molecule may decompose nearly as fast as it crosses that top."]}}, "loss_by_H₂": {"equation": "C₂H₃O₂* + H₂ → AcOH + H*", "doubts": ["Some of these results are doubtful; see the notes after them."], "note": "In r²SCAN+rVV10 its top is crossed far faster than this, and the rate is set by the escape of what leaves.", "reaction_energy_with_the_by_product_adsorbed_eV": {"r²SCAN+rVV10": 1.04, "rev-vdW-DF2": 1.06, "optB88-vdW": 1.09, "spread": "0.05 eV (5%)"}, "reaction_energy_with_the_by_product_in_the_gas_eV": {"r²SCAN+rVV10": 2.88, "rev-vdW-DF2": 2.73, "optB88-vdW": 2.93, "spread": "0.20 eV (7%)"}, "vibrations": "calculated", "log10_rate_per_molecule_per_second": {"r²SCAN+rVV10": [-26.1, -19.5, -15.0], "rev-vdW-DF2": [-24.4, -18.1, -13.8], "optB88-vdW": [-26.7, -20.0, -15.4], "spread": [2.3, 1.9, 1.6]}, "notes_on_the_results": {"doubts": ["Another proposed path, which might be lower, came to nothing in DFT.", "Its saddle is very loose, or another motion's."]}}}, "Si₃N₄": {"form": "a layer of C₂H₃O₂ from AcOH, held by O–Si bonds, in place of some of the face's NH₂ (AcOH + NH₂* → C₂H₃O₂* + NH₃)", "molecules_in_the_cell": 5, "molecules_per_nm2": 4.3, "height_Å": 2.9, "bonds_to_the_face": {"O–Si": {"for_each_molecule": 1.0, "mean_Å": 1.67}}, "hydrogen_bonds": {"the face's N–H to its O": {"for_each_molecule": 0.6, "mean_Å": 2.16}}, "share_of_the_face_hidden_from_above": 0.73, "widest_opening_from_above_Å": 3.4, "widest_opening_with_one_missing_Å": 3.4, "face's_protons_left_in_the_cell": {"N–H": 5}, "energy_of_adding_the_first_eV": {"r²SCAN+rVV10": -0.74, "rev-vdW-DF2": -0.68, "optB88-vdW": -0.79, "HSE06-D3(BJ)": -0.7, "ωB97M-V": -0.77, "spread": "0.11 eV (15%)"}, "loss_by_heat": {"equation": "C₂H₃O₂* + H* → AcOH", "doubts": ["Some of these results are doubtful; see the notes after them."], "note": "In r²SCAN+rVV10 its top is crossed far faster than this, and the rate is set by the escape of what leaves.", "reaction_energy_with_the_by_product_adsorbed_eV": {"r²SCAN+rVV10": 1.95, "rev-vdW-DF2": 1.85, "optB88-vdW": 1.94, "HSE06-D3(BJ)": 1.97, "ωB97M-V": 2.05, "spread": "0.20 eV (10%)"}, "reaction_energy_with_the_by_product_in_the_gas_eV": {"r²SCAN+rVV10": 4.13, "rev-vdW-DF2": 3.84, "optB88-vdW": 4.05, "HSE06-D3(BJ)": 4.16, "ωB97M-V": 4.24, "spread": "0.40 eV (10%)"}, "vibrations": "calculated", "log10_rate_per_molecule_per_second": {"r²SCAN+rVV10": [-30.1, -20.9, -14.6], "rev-vdW-DF2": [-26.7, -18.1, -12.3], "optB88-vdW": [-29.2, -20.1, -14.0], "HSE06-D3(BJ)": [-30.4, -21.1, -14.9], "ωB97M-V": [-31.4, -21.9, -15.5], "spread": [4.7, 3.8, 3.2]}, "notes_on_the_results": {"doubts": ["One of its bonds parts where no saddle was located, so its saddle is that of another stage.", "Its saddle is very loose, or another motion's.", "The layer is crowded, in that its weakest molecule gains 0.3 eV less than a lone one in r²SCAN+rVV10. Any one molecule's loss can relieve that, so a fast loss may only thin the layer."]}}, "loss_by_H₂": {"equation": "C₂H₃O₂* + H₂ → AcOH + H*", "doubts": ["Some of these results are doubtful; see the notes after them."], "reaction_energy_with_the_by_product_in_the_gas_eV": {"r²SCAN+rVV10": 1.1, "rev-vdW-DF2": 0.97, "optB88-vdW": 1.14, "HSE06-D3(BJ)": 0.94, "ωB97M-V": 1.13, "spread": "0.20 eV (18%)"}, "vibrations": "calculated", "log10_rate_per_molecule_per_second": {"r²SCAN+rVV10": [-20.7, -16.2, -13.2], "rev-vdW-DF2": [-20.1, -15.8, -12.8], "optB88-vdW": [-21.0, -16.5, -13.4], "HSE06-D3(BJ)": [-20.8, -16.4, -13.3], "ωB97M-V": [-23.3, -18.3, -15.0], "spread": [3.2, 2.5, 2.2]}, "notes_on_the_results": {"doubts": ["The layer is crowded, in that its weakest molecule gains 0.3 eV less than a lone one in r²SCAN+rVV10. Any one molecule's loss can relieve that, so a fast loss may only thin the layer."]}}}}, "precursor_on_a_full_layer": {"TiN(100)": {"cell": "1.78 nm², with 230 atoms in the slab and its layer, 2×2 k-points and a cutoff of 540 eV", "not_searched": ["The clean face's reaction Ru(EtCp)₂ → Ru(EtCp)* + EtCp* wasn't searched here.", "The clean face's reaction Ru(EtCp)₂ → C₁₄H₁₇Ru* + H*, by C–H scission, with the H going to the face's N wasn't searched here."], "whole_molecule": {"held_by": "no bond or hydrogen bond, going by distances", "shortest_distances_Å": {"its Ru to an inhibitor's H": 3.04}, "height_of_its_Ru_above_the_undisturbed_layer's_highest_heavy_atom_Å": 2.8, "bader_charge_of_the_bound_molecule_e": 0.03, "binding_energy_eV": {"r²SCAN+rVV10": -0.62, "rev-vdW-DF2": -0.48, "optB88-vdW": -0.76, "spread": "0.28 eV (45%)"}, "vibrations": "estimated", "desorption": {"log10_rate_constant_per_second": {"r²SCAN+rVV10": [12.2, "at once", "at once"], "rev-vdW-DF2": ["at once", "at once", "at once"], "optB88-vdW": [10.5, 12.0, 13.0]}}}}, "Si₃N₄": {"cell": "1.16 nm², with 125 atoms in the slab and its layer, 1×1 k-points and a cutoff of 540 eV", "whole_molecule": {"held_by": "no bond or hydrogen bond, going by distances", "shortest_distances_Å": {"its Ru to the face's H": 2.82}, "height_of_its_Ru_above_the_undisturbed_layer's_highest_heavy_atom_Å": 0.8, "bader_charge_of_the_bound_molecule_e": 0.04, "binding_energy_eV": {"r²SCAN+rVV10": -0.85, "rev-vdW-DF2": -0.68, "optB88-vdW": -1.04, "HSE06-D3(BJ)": -0.81, "ωB97M-V": -0.99, "spread": "0.36 eV (42%)"}, "vibrations": "estimated", "desorption": {"log10_prefactor_per_second_at_250_C": 18.2, "log10_rate_constant_per_second": {"r²SCAN+rVV10": [9.4, 11.1, 12.2], "rev-vdW-DF2": [11.5, 12.8, "at once"], "optB88-vdW": [7.1, 9.3, 10.7], "HSE06-D3(BJ)": [9.9, 11.6, 12.6], "ωB97M-V": [7.7, 9.8, 11.1], "spread": [4.4, 3.5, null]}}}, "fastest_reaction_by_r²SCAN+rVV10_at_250_C": {"equation": "N–H* + Ru(EtCp)₂ → N–Ru(EtCp)* + EtCpH", "sort": "exchange of its EtCp with the face's N–H", "lengths_at_its_top_Å": {"N–H, parting": 1.41, "H–C, forming": 2.57, "Ru–N, forming": 2.14}, "reaction_energy_with_the_by_product_in_the_gas_eV": {"r²SCAN+rVV10": 2.21, "rev-vdW-DF2": 2.21, "optB88-vdW": 1.93, "HSE06-D3(BJ)": 2.25, "ωB97M-V": 2.26, "spread": "0.33 eV (15%)"}, "desorption_barrier_of_the_by_product_eV": {"r²SCAN+rVV10": 0.79, "rev-vdW-DF2": 0.65, "optB88-vdW": 0.87, "HSE06-D3(BJ)": 0.58, "ωB97M-V": 0.79, "spread": "0.29 eV (37%)"}, "vibrations": "estimated", "log10_prefactor_per_second_at_250_C": 13.2}}}, "precursor_on_a_layer_with_one_molecule_missing": {"TiN(100)": {"cell": "1.78 nm², with 223 atoms in the slab and its layer, 2×2 k-points and a cutoff of 540 eV", "not_searched": ["The clean face's reaction Ru(EtCp)₂ → Ru(EtCp)* + EtCp* wasn't searched here.", "The products of an attack at the O that anchors the inhibitor, with a ligand going to the face's Ti didn't keep their bonds as DFT relaxed them."], "whole_molecule": {"held_by": "no bond or hydrogen bond, going by distances", "shortest_distances_Å": {"its C to the face's Ti": 2.99}, "height_of_its_Ru_above_the_undisturbed_layer's_highest_heavy_atom_Å": 0.9, "bader_charge_of_the_bound_molecule_e": 0.02, "binding_energy_eV": {"r²SCAN+rVV10": -1.34, "rev-vdW-DF2": -1.05, "optB88-vdW": -1.48, "spread": "0.43 eV (32%)"}, "vibrations": "estimated", "desorption": {"log10_prefactor_per_second_at_250_C": 18.2, "log10_rate_constant_per_second": {"r²SCAN+rVV10": [3.6, 6.4, 8.3], "rev-vdW-DF2": [7.0, 9.2, 10.6], "optB88-vdW": [2.0, 5.1, 7.2], "spread": [5.0, 4.1, 3.4]}}}, "fastest_reaction_by_r²SCAN+rVV10_at_250_C": {"equation": "Ru(EtCp)₂ → C₁₄H₁₇Ru* + H*, by C–H scission, with the H going to the face's N", "doubts": ["Some of these results are doubtful; see the notes after them."], "sort": "scission of one of its C–H bonds at the face's N", "reaction_energy_eV": {"r²SCAN+rVV10": 0.37, "rev-vdW-DF2": 0.71, "optB88-vdW": 0.3, "spread": "0.41 eV (111%)"}, "vibrations": "estimated", "notes_on_the_results": {"doubts": ["Its energy rises all the way to its products, with no transition state. By r²SCAN+rVV10 at 250 °C its product mostly falls back, so its rate rests on the assumed further step, and would be higher if that is quicker."]}}}, "Si₃N₄": {"cell": "1.16 nm², with 121 atoms in the slab and its layer, 1×1 k-points and a cutoff of 540 eV", "whole_molecule": {"held_by": "no bond or hydrogen bond, going by distances", "shortest_distances_Å": {"its Ru to an inhibitor's H": 2.85}, "height_of_its_Ru_above_the_undisturbed_layer's_highest_heavy_atom_Å": 1.0, "bader_charge_of_the_bound_molecule_e": 0.04, "binding_energy_eV": {"r²SCAN+rVV10": -0.98, "rev-vdW-DF2": -0.81, "optB88-vdW": -1.15, "HSE06-D3(BJ)": -0.97, "ωB97M-V": -1.12, "spread": "0.34 eV (35%)"}, "vibrations": "estimated", "desorption": {"log10_prefactor_per_second_at_250_C": 18.2, "log10_rate_constant_per_second": {"r²SCAN+rVV10": [7.9, 9.9, 11.2], "rev-vdW-DF2": [9.9, 11.5, 12.6], "optB88-vdW": [5.9, 8.2, 9.8], "HSE06-D3(BJ)": [8.0, 10.0, 11.3], "ωB97M-V": [6.2, 8.5, 10.0], "spread": [4.0, 3.3, 2.8]}}}}}, "comparison": {"about": "These are calculated steps on ideal slabs, and no forecast of whether or where a film grows, even where the methods agree. A rule that we built on such steps called 22 of 50 published cases of selective deposition rightly (44%), where always saying “no selectivity” gets 25. What follows comes from the same states as the rates above. The precursor's uptake is how often an empty site gains it for at least a second. Where the bound molecule stays that long, every collision is assumed to count, less any that a calculated saddle before that state turns back. Otherwise it's the collisions times the chance of its likeliest reaction that leaves its central atom there. It has a range where a product can fall back or carry that atom off, or where the whole molecule, if it ignored its neighbours, would fill most sites but leaves within a second, as the further step that uses that state up takes a second or no time. Where r²SCAN+rVV10 has a by-product leave within that second, its calculated exit is the further step, and gives no range. By our own criterion the inhibitor stays where a lone molecule takes the layer's form within 100 s at 100 Pa, and then can't return to the gas within a second. A form that loses an H to a metal, or an acidic one to a bare metallic nitride's N or a metal's adsorbed O (whose hop to the metal is assumed), stays instead unless it's over 0.2 eV uphill in free energy, with that H adsorbed or gone as H₂ at 0.1 Pa, and always where we lack the H's energy. The layer is then taken to be complete, unless heat removes one of its molecules, or takes one over the top of a scission on a metal (other than a β hydrogen's), within a second, which may only thin it, and the precursor then has no rate. Nor has it where a form that wouldn't last crosses such a top, or loses one of two fragments other than H, sooner than it returns to the gas. Otherwise, where no form stays the surface is taken to be clean, though a few molecules may still break there, and where only another form does, whose layer wasn't calculated, the precursor has no rate. A layer is full by our own cut-off on what a further molecule gains, and a missing molecule's site is as it was before the inhibitor came. Further bonds, cross-links and reactions of a molecule's leftover ligands are left out, and only a few sorts of loss were searched. A form that has given off a by-product is assumed not to return, though on a hydroxylated oxide it might, by taking a neighbouring OH's proton.", "the_inhibitor's_fate": {"TiN(100)": {"note": "These leave out a possible way of decomposing, which wasn't searched.", "r²SCAN+rVV10": ["stays", "stays", "stays"], "rev-vdW-DF2": ["stays", "stays", "stays"], "optB88-vdW": ["stays", "stays", "stays"]}, "Si₃N₄": {"r²SCAN+rVV10": ["stays", "stays", "stays"], "rev-vdW-DF2": ["stays", "stays", "stays"], "optB88-vdW": ["stays", "stays", "stays"], "HSE06-D3(BJ)": ["stays", "stays", "stays"], "ωB97M-V": ["stays", "stays", "stays"]}}, "log10_of_the_precursor's_uptake_on_TiN(100)_over_that_on_Si₃N₄": {"without the inhibitor": {"r²SCAN+rVV10": ["16.6 to 21.8", "13.5 to 17.7", "11.4 to 15.0"], "rev-vdW-DF2": ["14.8 to 18.7", "12.1 to 15.2", "10.2 to 12.9"], "optB88-vdW": ["14.2 to 17.1", "11.6 to 13.9", "9.8 to 11.8"], "spread": [4.7, 3.8, 3.2]}}, "at_250_C": {"the inhibitor": "By r²SCAN+rVV10, on TiN(100) the inhibitor stays, and on Si₃N₄ it stays. On TiN(100) the layer's form lasts only if the H that it loses is carried off. On TiN(100) the layer may decompose far sooner than calculated, by a scission that wasn't searched.", "without the inhibitor": "By r²SCAN+rVV10, on TiN(100) the precursor is taken up by reacting (Ru(EtCp)₂ → C₁₄H₁₇Ru* + H*, by C–H scission, on the face's metal atoms), at about 10^-3 s⁻¹, or at about 10^1 s⁻¹ if the product of another path (Ru(EtCp)₂ → C₁₄H₁₇Ru* + H*, by C–H scission, with the H going to the face's N), which can fall back, is used up at once. On TiN(100) that holds only if the H that it loses doesn't return. On Si₃N₄ the precursor is taken up by reacting (N–H* + Ru(EtCp)₂ → N–Ru(EtCp)* + EtCpH), at under 10^-10 s⁻¹. On Si₃N₄ part of that reaction's way has no calculated top, so the rate may be too high. On Si₃N₄ that reaction may have an easier way than the one that is given, so the rate may be too low. Its calculated uptake is at least tenfold faster on TiN(100) by all 3 methods."}}}